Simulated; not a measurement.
{"series": "Al(hfac)I2* → AlI2* + hfac* (hfac is hexafluoroacetylacetonate, C5HO2F6), on the clean faces of conductors", "what_changes": "the face", "about": "These values are gathered from the members' own records, and the series may have further members that aren't given here. A pair of members is compared in the methods that have both. The methods disagree on it if two put it in opposite orders, each by more than any stated margin, and it's otherwise too close to tell if one is within that margin. Signs are counted likewise. A percentage is null where the mean size is within the margin. Agreement between methods doesn't show that they're right.", "quantities": [{"quantity": "the reaction's energy, in eV", "methods_and_checks": ["Plane-wave PAW DFT. rev-vdW-DF2 made the structures and vibrations, from starts that learned potentials proposed, and r²SCAN+rVV10, optB88-vdW and RPBE are single points on those structures. optB88-vdW is close kin to rev-vdW-DF2, so their agreement shows little, and RPBE has no dispersion, so it binds large fragments too weakly. A star marks what is adsorbed. Each fragment is alone in its cell on a clean face, where a film that grows is crowded and rough. Energies are electronic, with no zero-point energy unless they say so. Against 9 binding energies of H, O and small molecules on Ru, Rh and Ir, derived from measurements, the mean absolute error was 0.33 eV (29% of the mean size) in rev-vdW-DF2, 0.49 (43%) in r²SCAN+rVV10, 0.33 (29%) in optB88-vdW and 0.29 (25%) in RPBE. In rev-vdW-DF2, all of them were too strong. RPBE's error is mostly that of NH₃ and two alkanes, which it binds too weakly or not at all. In rev-vdW-DF2, 7 differences between them of over 0.2 eV (0.61 on average) were 25% off, and 100% had the right sign. So rev-vdW-DF2 missed our pass mark (0.2 eV and 25%, with differences under 50% off and 85% right in sign). Trends between faces are barely tested. No measured case had a halogen, a precursor or a large ligand, or was on Mo or a compound. In all 26 whole reactions that were checked against tabulated enthalpies (of metal halides, carbonyls and RuO₄), all four methods put the way from the gaseous precursor to the film too far uphill, by a mean 1.6 to 1.9 eV a molecule (47% to 57% of the mean size). Their spread doesn't show this error, and how it's shared among the steps is unknown."], "members": [{"member": "η₂-CuAl(001)", "rev-vdW-DF2": 0.14, "r²SCAN+rVV10": 0.36, "optB88-vdW": 0.15, "RPBE": -0.11}, {"member": "θ-CuAl₂(001)", "note": "hfac* moves an atom of the slab by 0.89 Å, so it doesn't simply lie on the face as that was cut.", "rev-vdW-DF2": -0.16, "r²SCAN+rVV10": 0.0, "optB88-vdW": -0.26, "RPBE": -0.18}, {"member": "θ-CuAl₂(101)", "note": "hfac* moves an atom of the slab by 0.81 Å, so it doesn't simply lie on the face as that was cut.", "rev-vdW-DF2": 0.3, "r²SCAN+rVV10": 0.25, "optB88-vdW": 0.31, "RPBE": 0.5}], "agreement": {"margin": 0.05, "all methods but RPBE": {"on_each_member's_sign": {"agree": 2, "disagree": 0, "too_close_to_tell": 1}, "on_each_pair's_order": {"agree": 2, "disagree": 1}}, "all methods": {"on_each_member's_sign": {"agree": 1, "disagree": 1, "too_close_to_tell": 1}, "on_each_pair's_order": {"agree": 2, "disagree": 1}}, "r²SCAN+rVV10 against rev-vdW-DF2": {"on_each_member's_sign": {"agree": 2, "disagree": 0, "too_close_to_tell": 1}, "on_each_pair's_order": {"agree": 2, "disagree": 1}, "mean_difference": 0.11, "mean_absolute_difference_as_percent_of_the_mean_size": 71.7, "mean_absolute_difference_in_changes_between_members_as_percent_of_their_mean_size": 58.7}, "optB88-vdW against rev-vdW-DF2": {"on_each_member's_sign": {"agree": 3, "disagree": 0}, "on_each_pair's_order": {"agree": 3, "disagree": 0}, "mean_difference": -0.0267, "mean_absolute_difference_as_percent_of_the_mean_size": 20.0, "mean_absolute_difference_in_changes_between_members_as_percent_of_their_mean_size": 23.9}, "RPBE against rev-vdW-DF2": {"on_each_member's_sign": {"agree": 2, "disagree": 1}, "on_each_pair's_order": {"agree": 3, "disagree": 0}, "mean_difference": -0.0233, "mean_absolute_difference_as_percent_of_the_mean_size": 78.3, "mean_absolute_difference_in_changes_between_members_as_percent_of_their_mean_size": 97.8}}}, {"quantity": "the barrier, as the rise from the reactants to the highest of them, the top and the products, in eV", "methods_and_checks": ["Plane-wave PAW DFT. rev-vdW-DF2 made the structures and vibrations, from starts that learned potentials proposed, and r²SCAN+rVV10, optB88-vdW and RPBE are single points on those structures. optB88-vdW is close kin to rev-vdW-DF2, so their agreement shows little, and RPBE has no dispersion, so it binds large fragments too weakly. A star marks what is adsorbed. Each fragment is alone in its cell on a clean face, where a film that grows is crowded and rough. Energies are electronic, with no zero-point energy unless they say so. Against 15 barriers of small molecules on Ru, Rh, Ir and NiAl, derived from measurements (three are those of functionals that match molecular beams, one of them RPBE), the mean absolute error was 0.41 eV (46% of the mean size) in rev-vdW-DF2, 0.50 (55%) in r²SCAN+rVV10, 0.35 (39%) in optB88-vdW and 0.16 (18%) in RPBE. On average rev-vdW-DF2 put the 7 from the gas 0.56 eV (77%) too low, the 5 splittings on the surface 0.29 eV (31%) too low and the 3 recombinations 0.28 eV (22%) too high. In rev-vdW-DF2, 29 differences between them of over 0.2 eV (0.87 on average) were 58% off, and 86% had the right sign. So rev-vdW-DF2 missed our pass mark (0.2 eV and 25%, with differences under 50% off and 85% right in sign). RPBE met it. Trends between faces are barely tested. No measured case had a halogen, a precursor or a large ligand, or was on Mo or a silicide. In all 26 whole reactions that were checked against tabulated enthalpies (of metal halides, carbonyls and RuO₄), all four methods put the way from the gaseous precursor to the film too far uphill, by a mean 1.6 to 1.9 eV a molecule (47% to 57% of the mean size). Their spread doesn't show this error, and how it's shared among the steps is unknown."], "members": [{"member": "η₂-CuAl(001)", "rev-vdW-DF2": 0.61, "r²SCAN+rVV10": 0.88, "optB88-vdW": 0.57, "RPBE": 0.37}, {"member": "θ-CuAl₂(001)", "note": "hfac* moves an atom of the slab by 0.89 Å, so it doesn't simply lie on the face as that was cut.", "rev-vdW-DF2": 0.7, "r²SCAN+rVV10": 0.83, "optB88-vdW": 0.67, "RPBE": 0.58}, {"member": "θ-CuAl₂(101)", "note": "hfac* moves an atom of the slab by 0.81 Å, so it doesn't simply lie on the face as that was cut.", "rev-vdW-DF2": 0.62, "r²SCAN+rVV10": 0.69, "optB88-vdW": 0.64, "RPBE": 0.58}], "agreement": {"margin": 0.05, "all methods but RPBE": {"on_each_member's_sign": {"agree": 3, "disagree": 0}, "on_each_pair's_order": {"agree": 0, "disagree": 1, "too_close_to_tell": 2}}, "all methods": {"on_each_member's_sign": {"agree": 3, "disagree": 0}, "on_each_pair's_order": {"agree": 0, "disagree": 1, "too_close_to_tell": 2}}, "r²SCAN+rVV10 against rev-vdW-DF2": {"on_each_member's_sign": {"agree": 3, "disagree": 0}, "on_each_pair's_order": {"agree": 1, "disagree": 0, "too_close_to_tell": 2}, "mean_difference": 0.157, "mean_absolute_difference_as_percent_of_the_mean_size": 24.4, "mean_absolute_difference_in_changes_between_members_as_percent_of_their_mean_size": 222.2}, "optB88-vdW against rev-vdW-DF2": {"on_each_member's_sign": {"agree": 3, "disagree": 0}, "on_each_pair's_order": {"agree": 1, "disagree": 0, "too_close_to_tell": 2}, "mean_difference": -0.0167, "mean_absolute_difference_as_percent_of_the_mean_size": 4.7, "mean_absolute_difference_in_changes_between_members_as_percent_of_their_mean_size": 66.7}, "RPBE against rev-vdW-DF2": {"on_each_member's_sign": {"agree": 3, "disagree": 0}, "on_each_pair's_order": {"agree": 1, "disagree": 0, "too_close_to_tell": 2}, "mean_difference": -0.133, "mean_absolute_difference_as_percent_of_the_mean_size": 20.7, "mean_absolute_difference_in_changes_between_members_as_percent_of_their_mean_size": 222.2}}}]}